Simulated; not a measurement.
{"formula": "BaLaCdTaO6", "space_group": "Cm", "property": "refractive index and optical absorption", "method": {"name": "r²SCAN by independent particles, moved to HSE06's gap, without excitons, local fields, phonons or spin–orbit coupling", "program": "dft", "known_error": "In our tests on 54 crystals with direct gaps over 1.2 eV, it missed the refractive index measured below the gap by 3% on average, while Abbe numbers were about a quarter too high, and absorption near the edge was often only half the measured."}, "notes": ["r²SCAN misplaces the f levels of La, so the transitions from or to them are unreliable.", "The onsets share the error of HSE06's gap. In our tests on 35 oxides of early transition metals to which it gave over 4 eV, HSE06's gap was always wider than the measured one, mostly an edge of absorption, by 1.0 eV on average.", "Coordinates of k are in the reciprocal axes of the conventional cell.", "The remaining notes are on the crystal's structure and ground state.", "In a wide-gap oxide of Ti, V, Nb, Ta, Mo or W, the gap in r²SCAN is typically 0 to 15% below the measured edge of absorption, by our tests."], "caution": "Some of these results are doubtful; see the notes after them.", "values": {"refractive_index_at_long_wavelengths": 2.06, "electronic_permittivity": 4.22, "refractive_index_at_589_nm": 2.1, "refractive_index_at_589_nm_by_polarisation": {"along b": 2.08, "nearly perpendicular to the bc plane": 2.1, "at 7° from c": 2.11}, "birefringence_at_long_wavelengths": 0.026, "birefringence_at_589_nm": 0.026, "abbe_number": 36, "onset_of_direct_absorption_at_1_per_μm_eV": 5.37, "onset_above_band_gap_eV": 0.09, "onset_of_direct_absorption_at_10_per_μm_eV": 5.87, "direct_absorption_at_589_nm_per_μm": 0, "efficiency_of_an_ideal_solar_cell_0.5_μm_thick_by_direct_absorption_percent": 0.0}, "structure": {"cell": {"a": 10.1, "b": 5.89, "c": 5.916, "beta": 124.93}, "sites": [["Ba", "2a", 0, 0, 0], ["La", "2a", 0.498, 0, 0.4728], ["Cd", "2a", 0.2508, 0, 0.7444], ["Ta", "2a", 0.7494, 0, 0.2474], ["O", "2a", 0.5193, 0, 0.899], ["O", "2a", 0.9775, 0, 0.545], ["O", "4b", 0.1904, 0.2793, 0.4349], ["O", "4b", 0.2966, 0.2463, 0.0833]], "relaxed_in": "r²SCAN", "starting_structure": "a calculated one from the Alexandria database"}, "ground_state": {"method": "r²SCAN", "program": "dft", "energy_above_hull_meV_per_atom": 32, "magnetic_order": "none"}, "notes_on_the_results": {"notes": ["Every transition is moved up by 1.09 eV, which makes the least direct gap 5.32 eV, as in HSE06. The band gap in HSE06 is 5.28 eV, and without phonons nothing is absorbed between the two.", "The transition across r²SCAN's least direct gap, at the zone-boundary point k = (1, 0, −0.5), is weak: its Kane energy 2|p|²/m is 0.24 eV, as a mean over polarisations. The first transition at that point whose mean Kane energy is 1 eV or more lies 1.16 eV higher.", "Some polarisation reaches 1 per μm at 5.32 eV, and at 5.57 eV all of them do, a spread of 0.25 eV. The first polarisation lies along b and the last at 5° from a, 90° apart.", "Up to 12 eV, the mean ε₂, smoothed by 0.1 eV, has a peak of 6.7 at 6.9 eV.", "Spin–orbit coupling, which is left out, narrows the least direct gap by 0.05 eV, and may move the onsets by as much."]}, "run_times": {"this_property": ["HSE06 single point with band energies (10 atoms, 48 k-points, bands at 6 k-points): 26 s on 16 vCPUs (Intel Xeon).", "r²SCAN single point with independent-particle optics (10 atoms, 5×5×5 k-mesh, 99 bands, k·p interpolation between the k-points): 92 s on 4 vCPUs (Intel Xeon).", "r²SCAN single point with independent-particle optics (10 atoms, 5×5×5 k-mesh, 1 k-point for the optics, 41 empty bands): 2.8 min on 4 vCPUs (Intel Xeon).", "Together these used 24 vCPU-minutes."]}}